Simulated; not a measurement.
{"formula": "FePd3O6", "space_group": "Cmmm", "property": "orbital make-up of the electronic states", "method": {"name": "r²SCAN+U (U = 2.5 eV on Fe), with Löwdin's projections of the states", "program": "our DFT code", "known_error": "In our tests on eleven compounds of Cr to Ni, VASP's U, which acts on other orbitals than our DFT code's, gave the d states 1 to 9 points more of the valence edge, in one made the lowest empty state another band's, and moved the d states' centre up by up to 0.4 eV and the anion's p down by up to 0.6 in the five where those were compared, while another choice of orbitals often changes a share by 10 to 60% of itself."}, "notes": ["Our DFT code projects the states on free atoms' orbitals, made orthogonal by Löwdin's method, and our own script averages over energy, so counts and shares are approximate.", "A shell's centre is the mean energy of the middle 80% of its filled states, over all its element's atoms, and its marks are the means around their 10% and 90% points. Its count includes its share of the bonds, so a formally empty shell has one too.", "What a shell has below the lowest energy that is counted, as in the 2s bands of N, O and F, is left out, so its count can be short.", "Energies are from the valence-band top, and states are counted down to −12 eV. A shell may have gaps between its marks, so its centre is a mean and needn't be a level. Weight in a distant band can pull a mark far out, and the centre too.", "The U lowers the filled states of the shell that it acts on and raises the empty ones, so these figures depend on its size.", "The shares of the highest filled and the lowest empty state are means over any states that are degenerate with them. Those within 0.3 eV can differ, since a flatter band nearby can outweigh that state.", "The rest of the states lies in shells that aren't named, such as most elements' outer s, or in no orbital, as between the atoms. Most metals' empty p shells aren't projected on, so their neighbours' counts and shares take in part of that weight.", "The remaining notes are on the crystal's structure and ground state.", "In our tests on oxides, the gap in r²SCAN with a U missed measured ones by 0.5 eV on average, and was about as often too wide as too narrow.", "r²SCAN+U can choose the wrong magnetic order, or give one to a crystal that really has none."], "caution": "The crystal's structure or ground state is in some doubt; see the notes after the results.", "structure": {"cell": {"a": 7.118, "b": 9.962, "c": 3.109}, "sites": [["Fe", "2a", 0, 0, 0], ["Pd", "2b", 0.5, 0, 0], ["Pd", "4f", 0.25, 0.25, 0.5], ["O", "4j", 0, 0.1511, 0.5], ["O", "8p", 0.2094, 0.3734, 0]], "relaxed_in": "r²SCAN+U (U = 2.5 eV on Fe)", "starting_structure": "a calculated one from the Alexandria database"}, "values": {"filled_shells": {"Fe 3d": {"electrons_per_atom": 6.1, "centre_eV": -3.39, "lower_mark_eV": -5.8, "upper_mark_eV": -0.3}, "Pd 4d": {"electrons_per_atom": 8.1, "centre_eV": -3.83, "lower_mark_eV": -7.2, "upper_mark_eV": -1.3}, "O 2p": {"electrons_per_atom": 4.9, "centre_eV": -4.33, "lower_mark_eV": -7.2, "upper_mark_eV": -1.4}}, "shares_within_0.3_eV_of_the_valence_band_top_percent": {"Fe 3d": 65, "Pd 4d": 21, "O 2p": 12, "the rest": 3}, "shares_within_0.3_eV_of_the_conduction_band_bottom_percent": {"Pd 4d": 50, "O 2p": 38, "Fe 3d": 2, "the rest": 11}, "shares_of_the_highest_filled_state_percent": {"Fe 3d": 91, "O 2p": 8, "Pd 4d": 1}, "shares_of_the_lowest_empty_state_percent": {"Pd 4d": 50, "O 2p": 35, "the rest": 14}}, "ground_state": {"method": "r²SCAN+U", "program": "our DFT code", "energy_above_hull_meV_per_atom": 23, "magnetic_order": "antiferromagnetic"}, "notes_on_the_results": {"notes": ["The remaining notes are on the crystal's structure and ground state.", "The electrons with a U may settle in several states, and this is the lowest that a search found in this cell."]}, "run_times": {"this_property": ["Our DFT code, r²SCAN+U single point with density of states (20 atoms, 6×6×6 k-mesh, 12×12×12 k-mesh for the density of states, spin-polarised): 62 s on 16 vCPUs (AMD EPYC)."]}}